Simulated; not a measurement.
{"step": "NH* → H* + N*", "face": "NiSi(010)", "about": "Part of a network of reactions for the thermal atomic layer deposition of NiSi on itself. The slab was cut from the crystal at rev-vdW-DF2's lattice (a = 5.156, b = 3.364, c = 5.600 Å), and is 6.7 Å thick, with its lowest 40% of atoms held and Ni and Si outermost. In rev-vdW-DF2 its surface energy is 16% above that of the lowest face that was tried, (111), at chemical potentials midway between those of the film's equilibria with its two neighbouring solids. In rev-vdW-DF2's tests of this slab with Cl, CO and an adatom, a finer k-mesh than the energies' moved an energy of adsorption by up to 0.01 eV (0.9%), a wider cell (where the site was the same) by 0.05 eV (3.9%), and more held layers by 0.03 eV (2.3%), where the percentages are of those energies' mean size. Large adsorbates in the wide cell also shift the top atoms sideways, by up to 0.5 Å, which those tests don't cover. ", "method": "Plane-wave PAW DFT in our DFT code. rev-vdW-DF2 made the structures and vibrations, from starts that learned potentials proposed, and r²SCAN+rVV10, optB88-vdW and RPBE are single points on those structures. optB88-vdW is close kin to rev-vdW-DF2, so their agreement shows little, and RPBE has no dispersion, so it binds large fragments too weakly. A star marks what is adsorbed. Each fragment is alone in its cell on a clean face, where a film that grows is crowded and rough. Energies are electronic, with no zero-point energy unless they say so. The slab is Ni40Si40, with its lowest 32 atoms held, in a cell of 1.16 nm² by 22.5 Å, with a dipole correction. Its k-mesh is 2×2 shifted for structures and 3×3 shifted for energies, which are extrapolated from a Gaussian smearing of 0.2 eV. Each energy had a search for lower electronic states. rev-vdW-DF2's also tested for a magnet, and the other methods have spin only where it found one. Wavenumbers are with the slab held still, so by the reduced mass the stretch of a bond to one of its atoms is too low, by up to about half where that atom is much the lighter. Reactants and products are each at their lowest found, and apart, from runs that aren't among those timed here. Atoms count as bonded within 1.22 times the sum of their covalent radii plus 0.1 Å, and hollows of different stacking aren't told apart.", "search": "The learned potential PET-MAD began 18 scans and 40 guesses with the bonds half made, and refined the lowest, which it also tried at 24 other places. Another learned potential climbed from 32 copies of the lowest tops. DFT tried 2 of the lowest paths, and a lower one may exist. Moves between sites and conformers are taken to be faster than the step. One calculator jumped between all these structures, which is the likely cause of any warning on its trajectory's energy.", "known_errors": ["Against 15 barriers of small molecules on Ru, Rh, Ir and NiAl, derived from measurements (three are those of functionals that match molecular beams, one of them RPBE), the mean absolute error was 0.41 eV (46% of the mean size) in rev-vdW-DF2, 0.50 (55%) in r²SCAN+rVV10, 0.35 (39%) in optB88-vdW and 0.16 (18%) in RPBE. On average rev-vdW-DF2 put the 7 from the gas 0.56 eV (77%) too low, the 5 splittings on the surface 0.29 eV (31%) too low and the 3 recombinations 0.28 eV (22%) too high. In rev-vdW-DF2, 29 differences between them of over 0.2 eV (0.87 on average) were 58% off, and 86% had the right sign. So rev-vdW-DF2 missed our pass mark (0.2 eV and 25%, with differences under 50% off and 85% right in sign). RPBE met it. Trends between faces are barely tested. No measured case had a halogen, a precursor or a large ligand, or was on Mo or a silicide.", "A random 162 steps were searched again on PET-MAD alone, about three times as hard and from another seed. In rev-vdW-DF2 its top was over 0.1 eV lower (about 14% of a typical barrier) in 24, and that much higher in 11. Only 10 of the lower ones were converged saddles that lead to the products, and those were at most 0.5 eV lower.", "As a test of the program alone, VASP made r²SCAN+rVV10 single points on the same structures for 1099 steps of smaller fragments without spin. Its barriers differed from our DFT code's by a mean 0.004 eV (0.6% of their mean size), and by at most 0.03."], "outcome": "The top is a saddle that was converged on DFT's forces, with a negative curvature along its mode. DFT relaxations from its two sides gave the structures before and after it. Those could stop at 0.05 eV/Å, so either may be a shelf and no true minimum.", "top_above_the_reactants_eV": {"rev-vdW-DF2": 1.35, "r²SCAN+rVV10": 1.48, "optB88-vdW": 1.39, "RPBE": 1.45, "range": "0.13 eV, 9% of their mean size (0.13 eV without RPBE)"}, "reaction_energy_eV": {"rev-vdW-DF2": 0.16, "r²SCAN+rVV10": 0.1, "optB88-vdW": 0.13, "RPBE": 0.25, "range": "0.15 eV, 94% of their mean size (0.06 eV without RPBE)", "signs": "agree"}, "rates": {"about": "By transition-state theory, at kT/h over the highest in free energy of the top and the two sides, with no tunnelling, diffusion or count of equivalent paths. Where two fragments meet, a constant is per site, and is to be multiplied by both coverages. The adsorbate's atoms vibrate harmonically on a rigid slab, with imaginary modes and those under 50 cm⁻¹ raised to that, which understates the entropy of what is loosely bound.", "°C": [200, 300, 400], "forward": {"rev-vdW-DF2_zero_point_change_to_the_top_eV": -0.17, "rev-vdW-DF2_prefactor_over_the_top_at_300_°C_per_s": "9.6e+12", "log10_rate_constant_per_s": {"rev-vdW-DF2": [0.3, 2.6, 4.2], "r²SCAN+rVV10": [-1.1, 1.4, 3.2], "optB88-vdW": [-0.1, 2.3, 3.9], "RPBE": [-0.7, 1.7, 3.4], "range": [1.4, 1.2, 1.0], "range_without_RPBE": [1.4, 1.2, 1.0]}}, "backward": {"rev-vdW-DF2_zero_point_change_to_the_top_eV": -0.07, "rev-vdW-DF2_prefactor_over_the_top_at_300_°C_per_s": "9.6e+12", "log10_rate_constant_per_s": {"rev-vdW-DF2": [1.0, 3.1, 4.6], "r²SCAN+rVV10": [-1.1, 1.4, 3.2], "optB88-vdW": [0.2, 2.5, 4.1], "RPBE": [0.8, 3.0, 4.5], "range": [2.1, 1.7, 1.4], "range_without_RPBE": [2.1, 1.7, 1.4]}}}, "in_rev-vdW-DF2": {"apart": {"NH*": "N to 1 Ni and 2 Si", "H*": "H to 1 Si", "N*": "N to 2 Ni and 2 Si"}, "along_the_path": {"before": {"eV_against_the_top_on_the_structures_mesh": -1.38, "parting_N1–H2_Å": 1.03, "bonded": "N to 1 Ni and 2 Si"}, "top": {"eV_against_the_top_on_the_structures_mesh": 0.0, "parting_N1–H2_Å": 1.53, "bonded": "N to 1 Ni and 2 Si; H to 1 Ni"}, "after": {"eV_against_the_top_on_the_structures_mesh": -0.75, "parting_N1–H2_Å": 2.57, "bonded": "N to 2 Ni and 2 Si; H to 2 Ni"}}, "at_the_top": {"bonds_to_the_slab_Å": {"N1–Si(s)": [1.78, 1.8], "N1–Ni(s)": [2.07], "H2–Ni(s)": [1.58]}, "bader_charge_e": -1.66, "bader_charges_e": {"N1": -1.74, "H2": 0.08}, "work_function_eV": {"clean": 5.01, "with_it": 4.96}, "d_band_centre_of_the_bonded_atoms_when_clean_eV": -1.77, "largest_move_of_a_slab_atom_Å": 0.2, "wavenumbers_cm-1": "1216i 287 435 593 704 1527", "structure_Å": "N1 0.00 0.00 0.62; H2 1.06 1.10 0.79; Si(s) 0.40 -1.67 0.15; Si(s) -1.44 0.91 0.02; Ni(s) 1.95 0.13 -0.08"}}, "run_times": ["a search for a fragment's poses with the learned potential PET-MAD (82 atoms): 96 s on 16 vCPUs (Intel Xeon).", "a search for a step's saddles with the learned potential PET-MAD (82 atoms): 852 s on 16 vCPUs (AMD EPYC).", "rev-vdW-DF2 search for a saddle and its ends in our DFT code, with the learned potential PET-MAD choosing the steps (82 atoms): 1,047 s on 16 vCPUs (Intel Xeon).", "rev-vdW-DF2 relaxation of a slab in our DFT code (80 atoms): 40 s on 16 vCPUs (Intel Xeon).", "rev-vdW-DF2 single point on a slab in our DFT code, with a search for lower electronic states, 3 runs (80 to 82 atoms): 25 to 288 s each on 16 vCPUs (AMD EPYC, Intel Xeon).", "r²SCAN+rVV10 single point on a slab in our DFT code, with a search for lower electronic states, 2 runs (80 to 82 atoms): 201 to 243 s each on 16 vCPUs (Intel Xeon).", "optB88-vdW single point on a slab in our DFT code, with a search for lower electronic states, 2 runs (80 to 82 atoms): 41 to 48 s each on 16 vCPUs (AMD EPYC, Intel Xeon).", "RPBE single point on a slab in our DFT code, with a search for lower electronic states, 2 runs (80 to 82 atoms): 28 to 34 s each on 16 vCPUs (AMD EPYC).", "searches for saddles and their ends with a learned potential, and not DFT (82 atoms): 17 s on one shared H100.", "rev-vdW-DF2 force constants of an adsorbate by finite differences in our DFT code (82 atoms): 326 s on 16 vCPUs (AMD EPYC)."]}